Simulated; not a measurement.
{"material": "amorphous Zr₆₇La₂₅Ta₈ oxide", "nominal_atomic_percent": {"La": 8.58, "O": 65.69, "Ta": 2.74, "Zr": 22.98}, "how_its_cells_were_made": "The learned potential PET-MAD-S 1.6 cooled 6 melts of about 100 atoms (starting temperature 3300 to 4400 K) at 73 to 96 K/ps, with its pressure corrected to DFT's, to 45% of their starting temperature, and then to 300 K in a few ps. VASP, in r²SCAN+rVV10 without spin, then relaxed each glass's atoms and volume at 0 K. Springs kept the hot anions from pairing. So fast a quench leaves more disorder than a real glass has, and the composition may really crystallise or unmix.", "cell": "Number 4 of 6. One cell's values scatter about the glass's.", "atoms_in_the_cell": {"La": 9, "O": 67, "Ta": 3, "Zr": 23}, "structure": {"method": "A learned potential's quench, last relaxed in r²SCAN+rVV10 by our DFT code.", "cubic_cell_side_angstrom": 11.059, "positions_angstrom": {"La": [[3.97, 0.53, 6.34], [5.7, 3.53, 9.51], [11.03, 5.18, 1.75], [8.9, 8.77, 7.87], [10.73, 0.75, 6.54], [5.05, 7.39, 9.03], [4.17, 4.81, 3.4], [10.4, 8.14, 4.49], [7.37, 10.2, 4.69]], "O": [[4.11, 6.47, 10.99], [6.86, 0.68, 9.98], [5.89, 2.01, 7.39], [1.24, 0.68, 4.03], [8.01, 2.98, 8.97], [0.9, 3.01, 2.6], [7.23, 8.38, 9.43], [1.96, 1.89, 6.51], [1.63, 8.31, 5.09], [4.89, 9.79, 9.71], [6.36, 0.31, 1.76], [0.53, 0.97, 1.31], [9.6, 5.66, 8.94], [1.04, 5.92, 9.56], [1.74, 4.25, 7.8], [3.6, 2.37, 4.04], [6.55, 5.82, 3.6], [2.45, 8.48, 9.3], [11.04, 1.96, 8.76], [1.66, 6.99, 0.58], [6.16, 3.17, 3.42], [9.53, 1.99, 10.88], [8.12, 7.84, 5.86], [3.97, 5.12, 8.76], [10.65, 2.59, 4.83], [3.98, 6.51, 5.03], [1.93, 6.67, 7.12], [1.65, 10.64, 8.01], [8.34, 2.2, 6.28], [7.78, 8.14, 0.72], [2.67, 4.34, 1.41], [0.03, 7.75, 8.3], [10.89, 10.03, 2.57], [3.18, 3.13, 10.31], [3.61, 9.29, 6.37], [7.0, 5.87, 1.24], [7.34, 10.45, 7.02], [4.38, 7.12, 2.62], [8.28, 8.71, 3.05], [10.49, 7.27, 2.4], [10.35, 3.94, 7.41], [5.87, 8.36, 4.35], [1.71, 1.08, 10.33], [9.26, 4.68, 3.48], [0.68, 3.65, 10.83], [3.23, 1.36, 1.65], [9.13, 4.68, 0.38], [2.33, 8.64, 2.73], [6.66, 3.15, 0.69], [0.21, 9.6, 10.73], [9.42, 11.05, 8.61], [3.84, 10.57, 3.63], [10.78, 9.48, 6.45], [7.55, 4.72, 5.79], [3.68, 1.14, 8.59], [2.25, 4.6, 4.98], [10.5, 6.0, 5.95], [10.02, 7.43, 10.85], [8.72, 2.18, 2.42], [6.68, 5.62, 9.54], [5.84, 0.98, 4.82], [2.83, 9.97, 0.6], [9.48, 0.07, 4.53], [5.41, 8.82, 1.08], [5.35, 6.53, 7.02], [8.79, 10.59, 0.42], [4.83, 4.03, 5.88]], "Ta": [[0.25, 5.65, 7.71], [1.87, 2.49, 0.87], [0.74, 7.81, 10.14]], "Zr": [[4.88, 1.14, 2.96], [3.59, 8.39, 4.41], [6.45, 2.9, 5.59], [9.65, 8.86, 1.36], [6.54, 7.59, 2.37], [3.46, 8.05, 1.11], [3.44, 5.31, 6.68], [1.91, 10.6, 2.41], [10.65, 0.48, 10.27], [6.66, 9.78, 10.83], [8.16, 6.34, 10.6], [6.55, 6.64, 5.49], [9.47, 4.16, 5.55], [1.61, 8.77, 7.06], [7.61, 1.08, 8.06], [2.69, 5.14, 10.47], [7.75, 1.47, 0.74], [9.78, 3.62, 9.55], [7.59, 4.25, 2.35], [10.39, 1.18, 3.14], [1.73, 2.74, 4.6], [2.01, 2.34, 8.6], [3.0, 10.53, 9.68]]}}, "density": {"method": "The volume that VASP's r²SCAN+rVV10 gave after the learned potential's quench.", "known_error": "It was 4% from the measured density (root mean square) in 45 oxide glasses and dense films.", "g_per_cm3": 6.09}, "thermal_conductivity": {"method": "Calculated by the harmonic theory of Allen and Feldman, in r²SCAN+rVV10 without spin, by our plane-wave PAW DFT code. That relaxed the cell's atoms again at its volume, to 0.003 eV/Å, and found its force constants by perturbation theory, at 500 eV and Γ. They were interpolated to 4×4×4 wavevectors, with the long-ranged forces of the Born charges. A mode's diffusivity sums its couplings to the others by the heat flux, and we gave that sum's delta function a Gaussian's standard deviation of 1.1 meV, which is four spacings of the lower half of the modes. The modes have Bose–Einstein statistics, and the structure is frozen at every temperature. Anharmonicity, the long free paths of sound waves, any electrons' heat and a film's interfaces are left out.", "known_error": "It usually reads low, and it failed its check on films. For about 55 bulk oxide glasses at room temperature, it gave a median 0.8 of the measured value, and 0.65 to 1.1 for eight in ten. About a quarter of those were measured as diffusivities, which we multiplied by our own heat capacities. For 19 oxide and nitride films the median was 0.8 too, but that range was 0.5 to 1.6, and it predicted the changes between one laboratory's films no better than assuming none. In–Zn and In–Ga–Zn oxides read 0.45 to 0.75, and no oxide of Hf or Zr could be checked. Other temperatures are nearly unchecked, and the cold values can be much lower still, as Si₃N₄'s was at 100 K.", "at_300_k_w_per_m_k": 0.934, "along_x_y_and_z_at_300_k_w_per_m_k": [0.91, 0.951, 0.943], "by_temperature_w_per_m_k": {"100 K": 0.462, "150 K": 0.65, "200 K": 0.782, "250 K": 0.872, "300 K": 0.934, "400 K": 1.01, "500 K": 1.05, "600 K": 1.07}}, "dielectric_response": {"method": "Perturbation theory in r²SCAN+rVV10 by our DFT code, on a shifted 2×2×2 mesh, with the ions' part from the harmonic modes at Γ. One soft mode can dominate that part in a cell.", "known_error": "These weren't themselves checked against measurements. In 356 oxide cells both constants were a median 2% above those of a method in VASP, whose static constant erred by about 25% against measured oxides. That one was 1.6 to 1.8 times too high for five of nine films with much La or Zr, and only 0.4 to 0.6 of the four highest measured constants, those of Nb₂O₅, SrTa₂O₆, LaLuO₃ and a bismuth borate.", "electronic_dielectric_constant": 4.66, "static_dielectric_constant": 26.0, "mean_born_charges_e": {"La": 4.3, "O": -2.61, "Ta": 6.01, "Zr": 5.15}}, "run_times": ["r²SCAN+rVV10 relaxation, perturbation theory with a field and Allen–Feldman sums in our DFT code (102 atoms): 680 s on 16 vCPUs (AMD EPYC)."]}